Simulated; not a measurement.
{"formula": "Pb2Se5", "space_group": "P1", "property": "band gap under pressure", "method": {"name": "r²SCAN+rVV10, from cells of slightly less and more volume with the shape and atoms relaxed, at 0 K", "program": "dft", "known_error": "In our tests of r²SCAN on nine mostly stiff crystals without moments, the gap's dE/d ln V was on average 1.0 eV from the measured one and its dE/dP 7 meV per GPa, though a soft crystal's error per GPa can be many times that."}, "notes": ["The remaining notes are on the crystal's structure and ground state.", "The ground state's two gaps alone don't show whether spin–orbit coupling has inverted the bands.", "Without spin–orbit coupling, the gap in r²SCAN+rVV10 of a compound of Pb, Bi or Po can be far wider than the real one, as it is in PbTe and Bi₂Te₃."], "caution": "Some of these results are doubtful; see the notes after them.", "structure": {"cell": {"a": 5.412, "b": 6.06, "c": 6.213, "alpha": 95.35, "beta": 94.67, "gamma": 106.42}, "sites": [["Pb", "1a", 0, 0, 0], ["Pb", "1a", 0.2205, 0.483, 0.4666], ["Se", "1a", -0.0156, -0.0627, 0.4948], ["Se", "1a", 0.1411, 0.5626, 0.99], ["Se", "1a", 0.5566, 0.5569, 0.8929], ["Se", "1a", 0.5732, 0.246, 0.2475], ["Se", "1a", 0.5778, 1.0054, 0.5402]], "relaxed_in": "r²SCAN+rVV10", "starting_structure": "a calculated one from the Alexandria database"}, "values": {"gap_slope_with_pressure_meV_per_GPa": -18.7, "gap_slope_with_log_volume_eV": 0.56, "least_direct_gap_slope_with_log_volume_eV": 1.86, "hydrostatic_bulk_modulus_GPa": 29.8}, "ground_state": {"method": "r²SCAN+rVV10", "program": "dft", "energy_above_hull_meV_per_atom": 88, "band_gap_eV": 0.27, "band_gap_with_spin_orbit_eV": 0.2, "magnetic_order": "none"}, "notes_on_the_results": {"notes": ["With 1% less and more volume (steps of 0.01 in ln V), and the shape and atoms relaxed, the pressure changes by +0.31 and −0.29 GPa, which is a bulk modulus of 29.8 GPa. Each 1% of volume changes a by 0.39%, b by 0.26% and c by 0.34%, and the angles too.", "The r²SCAN+rVV10 gap changes by −5 meV when squeezed and by +6 meV when stretched, so dE/d ln V is 0.56 eV and dE/dP is −18.7 meV per GPa.", "The least direct gap changes by −19 meV when squeezed and by +18 meV when stretched, so its dE/d ln V is 1.86 eV and its dE/dP is −62.4 meV per GPa.", "A slope of under 1 eV in the volume is within the method's error, so even its sign is unsure.", "Spin–orbit coupling may invert the bands, and these values, which leave it out, could then be far off.", "The remaining notes are on the crystal's structure and ground state.", "The crystal's relaxation moved far from the starting structure."]}, "run_times": {"this_property": ["r²SCAN+rVV10 relaxation in a fixed cell, 11 runs (7 atoms, 210 k-points): from 16 s (1 step) to 1.7 min (8 steps) on 16 vCPUs (AMD EPYC), summing to 8.8 min.", "r²SCAN+rVV10 single point with band energies, 3 runs (7 atoms, 120 k-points, bands at 357 k-points): 21 to 28 s each on 16 vCPUs (AMD EPYC), summing to 73 s.", "Together these used 2.7 vCPU-hours."]}}